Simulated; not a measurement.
{"capacitor": "A film of wurtzite Al₀.₆₇Sc₀.₃₃N (0001), 8 cation planes thick, at the polar bulk's lattice, between Ti-ended TiN(111) electrodes, with 1/3 N removed for each outermost cation at the top face", "model": "It's a periodic stack at 0 K, which starts as one domain with abrupt, coherent interfaces, though the search may move their outermost anions. One slab of the electrode joins the film's top to the next image's bottom, which shorts the capacitor. The cell's area is 27.6 Å², each plane has 3 of the film's cations, and the electrodes are strained onto it. The alloy is one ordered arrangement, with the same composition in every layer, and its rarer cations in zigzag chains of neighbours across the film, so its gap can differ from a random alloy's. Unless a change is named, the film starts stoichiometric, in whole bilayers. Polarisation is counted from the flat, layered form's, so it points to the metal-polar face.", "method": "Plane-wave PAW DFT in VASP 6.6.1 at 520 eV, with 6 irreducible k-points, Gaussian smearing of 0.15 eV and no spin. For each face the learned potential PET-MAD proposed structures, from a basin-hopping search of the registry and the outermost atoms' places, at one orientation of the electrode. Where it found several low ones, they were ranked by three DFT steps each, in a film of 6 cation planes whose middle was held as in the bulk. The whole stack's atoms and its third cell vector were then relaxed in r²SCAN+rVV10, with PET-MAD proposing the steps. Every other method is a single point on that structure. A barrier is the distance from the Fermi level to the film's band edge, extrapolated to its outermost cations along the straight line of the electrostatic potential at its middle's atoms, whose slope is the field. In a polar (001) fluorite that line is fitted with a tail from each face, which falls to 31% a plane, so its field is the one that the middle would have without the faces' distortions. r²SCAN+rVV10's edges are those of a crystal that repeats the film's middle, on a Γ-centred mesh and without spin–orbit coupling. Each other method's edges are those, moved by its difference from r²SCAN+rVV10 in the bulk. r²SCAN+rVV10, PBEsol, LDA and RPBE, whose gaps are too small, are each self-consistent in the whole stack, as is TASK, whose gap is wider. The values with HSE06's edges keep r²SCAN+rVV10's potential and Fermi level in the stack. The polarisation is the Berry phase of the crystal that repeats the middle, and the displacement field adds the electrons' response to the film's field, by PBEsol's optical permittivity. A layer's offset is null where it lacks a fifth or more of the bulk's anions. A contact is a pair within 1.2 times the sum of its covalent radii, and isn't a bond where anions lie between two metals.", "known_errors": "These ideal interfaces miss our marks against measured ones, which are rough, oxidised and full of defects. Our 52 barriers with HSE06's edges are a mean of 0.6 eV (28%) off, counting three that we couldn't calculate as wholly wrong, and their changes between electrodes 0.47 eV (94%), with 71% of signs right. In GaN the Fermi level always came out too near the valence band, by up to 1.2 eV. In our own tests, HSE06 in the whole stack differed from its edges alone by a mean of 0.15 eV, and by up to 0.7 (25%). An electrode twice as thick moved two stacks' barriers by up to 0.07 eV (3%), and Quantum ESPRESSO matched VASP's PBEsol barriers to a mean of 0.01 eV (under 1%). The barriers' changes on switching also miss our mark. Eight are a mean of 0.7 eV (130%) from measured ones, which is worse than guessing no change. SrRuO₃'s screening length on BaTiO₃ is 2.1 and 3.4 times two measured ones. An electrode twice as thick moved two stacks' changes by 0.05 eV (14 and 10%). The four built-in voltages that we checked against measurements were a mean of 1.3 V (about 190%) off, and two had the wrong sign. These energies have no measured values to be checked against. Faces of nearly the same energy can have very different barriers, and the search can miss a lower one. Between HfO₂, Hf₀.₅Zr₀.₅O₂ and ZrO₂ on one electrode, beyond the usual shift between those films, 30% of the barriers differed by over 0.25 eV (14% of their mean), and the worst by 2.5 eV, which can reverse the change on switching. So such a difference may come from the face that was found, and not from the film or electrode.", "numerical_checks": {"polarised_upwards": "The relaxation took 5 DFT points, and left a largest force of 0.023 eV/Å. A single point with spin ended with no moment over 0.05 µB. A finer k-mesh moves PBEsol's barriers by up to 0.016 eV (0.6% of its gap), and the voltage across the film from -0.067 to -0.044 V (by 34%).", "polarised_downwards": "The relaxation took 5 DFT points, and left a largest force of 0.020 eV/Å. A single point with spin ended with no moment over 0.05 µB. A finer k-mesh moves PBEsol's barriers by up to 0.011 eV (0.4% of its gap), and the voltage across the film from -1.270 to -1.284 V (by 1%)."}, "doubts": ["The electrode is strained by up to 5.6%.", "Some of these results are doubtful; see the notes after them."], "the_film's_bulk": {"lattice": "stress-free", "atoms_in_its_cell": 12, "that_cell's_r²SCAN+rVV10_edges_A": [5.636, 5.657, 4.96], "angles_deg": [90.0, 90.0, 119.9], "gaps_eV": {"r²SCAN+rVV10": 3.28, "PBEsol": 2.8, "LDA": 2.75, "RPBE": 2.94, "TASK": 3.93, "HSE06": 4.2}, "the_polar_phase's_r²SCAN+rVV10_polarisation_across_the_film_uC_per_cm2": 106.3, "its_PBEsol_optical_permittivity": 5.7}, "the_electrodes": {"crystal": "rock-salt TiN", "face": "Ti-ended TiN(111)", "r²SCAN+rVV10_bulk_a_b_c_A": [4.222, 4.222, 4.222], "principal_strains_to_fit_the_film_percent": [-5.1, -5.6], "atomic_planes": 7, "atoms_in_its_first_plane": {"Ti": 4}}, "on_switching": {"about": "Each polarity has its own lowest interfaces, so these include any change in their bonding or registry, which a real electrode may not follow. The effective screening length is ε₀ times the barrier's change over the displacement field's, and is negative where that bonding outweighs the imperfect screening.", "the_bottom_electrode": {"electron_barrier_with_the_polarisation_pointing_away_less_towards_it_eV": {"r²SCAN+rVV10": -1.2, "PBEsol": -1.07, "LDA": -1.04, "RPBE": -1.11, "TASK": -1.3, "the_methods_agree_in_sign": "yes", "PBEsol_on_a_finer_k-mesh": -1.09}, "r²SCAN+rVV10_effective_screening_length_A": -0.047}, "the_top_electrode": {"electron_barrier_with_the_polarisation_pointing_away_less_towards_it_eV": {"r²SCAN+rVV10": -0.17, "PBEsol": -0.13, "LDA": -0.12, "RPBE": -0.15, "TASK": -0.2, "the_methods_agree_in_sign": "yes", "PBEsol_on_a_finer_k-mesh": -0.15}, "r²SCAN+rVV10_effective_screening_length_A": -0.007}, "built-in_voltage_as_the_top's_electron_barrier_less_the_bottom's_interpolated_to_no_displacement_field_V": {"r²SCAN+rVV10": -0.66, "PBEsol": -0.64, "LDA": -0.64, "RPBE": -0.63, "TASK": -0.7, "the_methods_agree_in_sign": "yes"}, "mean_of_the_two_electron_barriers_upwards_less_downwards_eV": {"r²SCAN+rVV10": -0.51, "PBEsol": -0.47, "LDA": -0.46, "RPBE": -0.48, "TASK": -0.55, "the_methods_agree_in_sign": "yes"}, "energy_polarised_upwards_less_downwards_J_per_m2": {"r²SCAN+rVV10": 0.02, "PBEsol": -0.01, "LDA": -0.06, "RPBE": 0.06, "the_methods_agree_in_sign": "no", "PBEsol_on_a_finer_k-mesh": -0.01}, "r²SCAN+rVV10_voltage_on_the_top_electrode_that_would_make_both_equally_stable_to_first_order_V": -0.01}, "what_the_change_does": {"about": "These are against the same capacitor with no change. The changed face was searched afresh, so they include any change in its reconstruction or registry, which can outweigh a small change's own effect. The N goes to N₂ at 0 K, with no zero-point energy or correction of the molecule's binding.", "without_the_change": "It stays polar, with 106% of the bulk's polarisation across its middle.", "polarised_upwards": {"outcome": "It stays polar, with 100% of the bulk's polarisation across its middle.", "shift_of_the_top's_electron_barrier_eV": {"r²SCAN+rVV10": -1.18, "PBEsol": -1.11, "LDA": -1.1, "RPBE": -1.11, "TASK": -1.25, "the_methods_agree_in_sign": "yes"}, "energy_of_the_change_eV_for_each_atom_removed": {"r²SCAN+rVV10": 3.48, "PBEsol": 3.03, "LDA": 3.44, "RPBE": 2.54, "the_methods_agree_in_sign": "yes", "PBEsol_on_a_finer_k-mesh": 3.03}}, "polarised_downwards": {"outcome": "It stays polar, with 107% of the bulk's polarisation across its middle.", "shift_of_the_top's_electron_barrier_eV": {"r²SCAN+rVV10": -0.31, "PBEsol": -0.29, "LDA": -0.3, "RPBE": -0.28, "TASK": -0.33, "the_methods_agree_in_sign": "yes"}, "energy_of_the_change_eV_for_each_atom_removed": {"r²SCAN+rVV10": 3.45, "PBEsol": 3.05, "LDA": 3.54, "RPBE": 2.44, "the_methods_agree_in_sign": "yes", "PBEsol_on_a_finer_k-mesh": 3.06}}}, "polarised_upwards": {"outcome": "It stays polar, with 100% of the bulk's polarisation across its middle.", "between_the_outermost_cation_planes_A": 17.53, "barriers_at_the_bottom_and_top_eV": {"HSE06's edges on r²SCAN+rVV10's line-up": {"for_electrons": [0.96, 0.94], "for_holes": [3.24, 3.25]}, "r²SCAN+rVV10": {"for_electrons": [0.62, 0.61], "for_holes": [2.67, 2.68]}, "PBEsol": {"for_electrons": [0.47, 0.4], "for_holes": [2.33, 2.4]}, "LDA": {"for_electrons": [0.45, 0.35], "for_holes": [2.3, 2.4]}, "RPBE": {"for_electrons": [0.54, 0.51], "for_holes": [2.4, 2.43]}, "TASK": {"for_electrons": [0.85, 0.87], "for_holes": [3.08, 3.06]}, "PBEsol_on_a_finer_k-mesh": {"for_electrons": [0.45, 0.4], "for_holes": [2.35, 2.39]}}, "upward_field_in_the_film_MV_per_cm": {"r²SCAN+rVV10": -0.1, "PBEsol": -0.4, "LDA": -0.5, "RPBE": -0.2, "TASK": 0.1}, "r²SCAN+rVV10_in_the_middle": {"upward_polarisation_of_its_structure_at_no_field_uC_per_cm2": 106.5, "upward_displacement_field_uC_per_cm2": 106.5, "strain_across_the_film_percent": 0.2}, "r²SCAN+rVV10_cation_planes_from_the_bottom": {"height_A": [0.0, 2.45, 4.93, 7.41, 9.9, 12.38, 14.86, 17.53], "cations'_offset_above_their_layer's_anions_A": [0.61, 0.5, 0.5, 0.51, 0.51, 0.5, 0.5, null], "that_offset_in_the_bulk_A": [0.5, 0.5, 0.5, 0.5, 0.5, 0.5, 0.5, 0.5], "states_at_the_Fermi_level_per_eV_and_cation": [0.05, 0.0074, 0.00082, 0.00014, 0.00037, 0.0013, 0.016, 0.037], "cations'_mean_Bader_charge_e": [2.14, 2.23, 2.23, 2.23, 2.23, 2.23, 2.18, 1.05]}, "r²SCAN+rVV10_interfaces": {"bottom": {"outermost_cations_to_the_electrode's_first_plane_A": 2.46, "that_plane's_buckling_A": 0.08, "outermost_non-metals'_heights_beyond_those_cations_A": {"N": [0.16, 0.81, 0.84]}, "contacts_from_the_film_to_the_electrode": [{"pair": "N–Ti", "per_nm2": 25.3, "shortest_and_mean_A": [2.25, 2.31]}, {"pair": "Al–Ti", "per_nm2": 14.5, "shortest_and_mean_A": [2.63, 2.86]}, {"pair": "Sc–Ti", "per_nm2": 14.5, "shortest_and_mean_A": [2.68, 3.17]}], "Bader_charge_of_the_electrode's_nearer_half_e_per_nm2": 5.68, "outermost_non-metals'_mean_Bader_charges_e": {"N": -2.19}, "search": "Of 192 structures relaxed on PET-MAD, no other was distinct and low enough to try in DFT."}, "top": {"outermost_cations_to_the_electrode's_first_plane_A": 2.52, "that_plane's_buckling_A": 0.2, "outermost_non-metals'_heights_beyond_those_cations_A": {"N": [-0.74, -0.73]}, "contacts_from_the_film_to_the_electrode": [{"pair": "Sc–Ti", "per_nm2": 21.7, "shortest_and_mean_A": [2.75, 3.64]}, {"pair": "Al–Ti", "per_nm2": 21.7, "shortest_and_mean_A": [2.91, 2.93]}], "Bader_charge_of_the_electrode's_nearer_half_e_per_nm2": 0.7, "outermost_non-metals'_mean_Bader_charges_e": {"N": -2.31}, "search": "PET-MAD relaxed 192 structures, and DFT tried 3. In J/m² over the chosen one they had 0.11, 0.24, 0.00 in r²SCAN+rVV10, roughly, and -0.28, -0.19, 0.00 on PET-MAD."}}, "r²SCAN+rVV10_structure": {"formula": "N35Sc8Al16Ti16", "cell_A": [[5.636, 0.0, 0.0], [-2.818, 4.905, 0.0], [0.066, 0.018, 29.962]], "atoms_x_y_z_A": "Ti 0.34 0.80 -4.89; Ti 1.74 3.25 -4.89; Ti -1.07 3.27 -4.89; Ti 3.14 0.79 -4.88; N 4.55 1.62 -3.68; N 3.15 4.10 -3.66; N 0.32 4.06 -3.64; N 1.76 1.62 -3.63; Ti 1.73 4.90 -2.48; Ti 3.17 2.51 -2.47; Ti 0.33 2.41 -2.47; Ti -1.06 4.89 -2.40; N 1.72 3.12 -0.84; N 4.54 1.78 -0.81; N -0.84 4.90 -0.16; Al 2.79 1.66 -0.01; Al -0.03 3.23 0.00; Sc 2.72 4.90 0.01; N 0.14 3.06 1.84; N 2.96 1.84 1.84; N 2.67 4.90 2.18; Sc -0.84 4.90 2.31; Al -0.93 1.69 2.53; Al 1.89 3.21 2.53; N -1.01 1.80 4.38; N 1.80 3.10 4.39; N -0.75 4.90 4.51; Sc 2.79 4.90 4.82; Al 0.03 3.24 4.98; Al 2.85 1.67 4.98; N 0.10 3.13 6.86; N 2.92 1.77 6.86; N 2.69 4.90 7.00; Sc -0.87 4.90 7.37; Al -0.93 1.67 7.44; Al 1.89 3.23 7.44; N -1.01 1.77 9.32; N 1.81 3.13 9.32; N -0.79 4.90 9.53; Sc 2.77 4.90 9.87; Al 0.03 3.22 9.92; Al 2.85 1.68 9.92; N 0.11 3.12 11.79; N 2.93 1.78 11.79; N 2.70 4.90 12.05; Sc -0.83 4.90 12.33; Al -0.94 1.69 12.41; Al 1.88 3.20 12.41; N 4.61 1.78 14.28; N 1.79 3.11 14.28; N -0.79 4.90 14.50; Sc 2.76 4.90 14.70; Al 0.02 3.20 14.93; Al 2.84 1.69 14.93; N 0.11 3.06 16.79; N 2.93 1.83 16.79; Sc -0.77 4.90 17.42; Al 1.84 3.18 17.57; Al -0.98 1.72 17.59; Ti 1.84 4.90 19.96; Ti 3.21 2.44 20.04; Ti 0.40 2.46 20.04; Ti -1.00 4.90 20.15; N 1.81 3.28 21.24; N 0.39 0.83 21.24; N 3.24 0.82 21.25; N -1.01 3.26 21.26; Ti 0.41 4.09 22.49; Ti 4.63 1.64 22.49; Ti 1.81 1.64 22.49; Ti 3.21 4.10 22.49; N 1.81 0.01 23.77; N 0.40 2.46 23.78; N 3.22 2.46 23.78; N 4.63 0.00 23.79"}}, "polarised_downwards": {"outcome": "It stays polar, with 107% of the bulk's polarisation across its middle.", "between_the_outermost_cation_planes_A": 17.51, "barriers_at_the_bottom_and_top_eV": {"HSE06's edges on r²SCAN+rVV10's line-up": {"for_electrons": [2.15, 0.77], "for_holes": [2.15, 3.53]}, "r²SCAN+rVV10": {"for_electrons": [1.81, 0.43], "for_holes": [1.58, 2.96]}, "PBEsol": {"for_electrons": [1.54, 0.27], "for_holes": [1.36, 2.63]}, "LDA": {"for_electrons": [1.48, 0.23], "for_holes": [1.37, 2.62]}, "RPBE": {"for_electrons": [1.65, 0.36], "for_holes": [1.4, 2.69]}, "TASK": {"for_electrons": [2.15, 0.66], "for_holes": [1.89, 3.37]}, "PBEsol_on_a_finer_k-mesh": {"for_electrons": [1.54, 0.26], "for_holes": [1.36, 2.64]}}, "upward_field_in_the_film_MV_per_cm": {"r²SCAN+rVV10": -7.9, "PBEsol": -7.2, "LDA": -7.1, "RPBE": -7.4, "TASK": -8.5}, "r²SCAN+rVV10_in_the_middle": {"upward_polarisation_of_its_structure_at_no_field_uC_per_cm2": -113.3, "upward_displacement_field_uC_per_cm2": -117.3, "strain_across_the_film_percent": 0.9}, "r²SCAN+rVV10_cation_planes_from_the_bottom": {"height_A": [0.0, 2.52, 5.01, 7.51, 10.02, 12.52, 15.0, 17.51], "cations'_offset_above_their_layer's_anions_A": [-0.57, -0.54, -0.55, -0.55, -0.54, -0.54, -0.54, null], "that_offset_in_the_bulk_A": [-0.5, -0.5, -0.5, -0.5, -0.5, -0.5, -0.5, -0.5], "states_at_the_Fermi_level_per_eV_and_cation": [0.022, 0.0071, 0.00093, 0.00019, 0.00011, 0.00092, 0.005, 0.036], "cations'_mean_Bader_charge_e": [1.74, 2.22, 2.22, 2.22, 2.23, 2.23, 2.22, 1.47]}, "r²SCAN+rVV10_interfaces": {"bottom": {"outermost_cations_to_the_electrode's_first_plane_A": 2.6, "that_plane's_buckling_A": 0.2, "outermost_non-metals'_heights_beyond_those_cations_A": {"N": [-0.59, -0.59, -0.53]}, "contacts_from_the_film_to_the_electrode": [{"pair": "Sc–Ti", "per_nm2": 25.3, "shortest_and_mean_A": [2.77, 3.69]}, {"pair": "Al–Ti", "per_nm2": 21.7, "shortest_and_mean_A": [3.0, 3.02]}], "Bader_charge_of_the_electrode's_nearer_half_e_per_nm2": -0.02, "outermost_non-metals'_mean_Bader_charges_e": {"N": -2.23}, "search": "PET-MAD relaxed 192 structures, and DFT tried 4. In J/m² over the chosen one they had 0.00, 0.58, 0.59, 0.72 in r²SCAN+rVV10, roughly, and 0.00, 0.15, 0.19, 0.21 on PET-MAD."}, "top": {"outermost_cations_to_the_electrode's_first_plane_A": 2.3, "that_plane's_buckling_A": 0.03, "outermost_non-metals'_heights_beyond_those_cations_A": {"N": [0.59, 0.7]}, "contacts_from_the_film_to_the_electrode": [{"pair": "N–Ti", "per_nm2": 21.7, "shortest_and_mean_A": [2.23, 2.33]}, {"pair": "Al–Ti", "per_nm2": 25.3, "shortest_and_mean_A": [2.53, 2.95]}, {"pair": "Sc–Ti", "per_nm2": 14.5, "shortest_and_mean_A": [2.64, 3.11]}], "Bader_charge_of_the_electrode's_nearer_half_e_per_nm2": 5.16, "outermost_non-metals'_mean_Bader_charges_e": {"N": -2.13}, "search": "PET-MAD relaxed 192 structures, and DFT tried 4. In J/m² over the chosen one they had 0.00, 0.07, 0.11, 0.25 in r²SCAN+rVV10, roughly, and 0.00, 0.09, 0.11, 0.13 on PET-MAD."}}, "r²SCAN+rVV10_structure": {"formula": "Sc8N35Al16Ti16", "cell_A": [[5.636, 0.0, 0.0], [-2.818, 4.905, 0.0], [-2.758, -1.713, 29.886]], "atoms_x_y_z_A": "N 2.30 2.50 -6.34; N 0.89 0.05 -6.34; N -0.52 2.51 -6.34; N 3.71 0.05 -6.32; Ti 2.29 0.87 -5.04; Ti 3.71 3.32 -5.04; Ti 0.89 3.32 -5.04; Ti 5.12 0.87 -5.04; N 3.72 1.71 -3.81; N -0.54 4.14 -3.80; N 2.31 4.13 -3.80; N 0.89 1.69 -3.79; Ti 3.70 0.06 -2.74; Ti -0.50 2.53 -2.57; Ti 2.31 2.49 -2.57; Ti 0.86 0.06 -2.53; Al -1.88 3.31 -0.02; Al 0.94 1.70 -0.02; Sc 3.73 0.05 0.04; N 0.20 0.05 0.53; N 2.72 1.86 0.59; N -0.10 3.15 0.59; Al 2.80 1.74 2.47; Al -0.02 3.27 2.47; Sc 0.07 0.05 2.60; N 3.59 0.05 2.91; N -1.79 3.16 3.12; N 1.03 1.85 3.12; Al -1.87 3.27 4.99; Al 0.95 1.75 4.99; Sc 3.67 0.05 5.04; N 0.13 0.05 5.41; N 2.72 1.83 5.63; N -0.09 3.18 5.63; Al 2.80 1.73 7.50; Al -0.02 3.28 7.50; Sc 0.06 0.05 7.54; N 3.61 0.05 7.95; N -1.80 3.19 8.12; N 1.02 1.83 8.12; Al -1.87 3.29 9.99; Al 0.94 1.72 9.99; Sc 3.70 0.05 10.07; N 0.15 0.05 10.48; N 2.73 1.84 10.61; N -0.09 3.18 10.61; Al 2.79 1.74 12.47; Al -0.02 3.27 12.47; Sc 0.06 0.06 12.63; N 3.58 0.05 12.93; N -1.78 3.15 13.11; N 1.03 1.87 13.13; Al 3.75 3.25 14.96; Al 0.93 1.75 14.99; Sc 3.64 0.05 15.04; N 0.11 0.05 15.27; N -0.13 3.18 15.67; N 2.70 1.84 15.68; Sc -2.72 4.84 17.42; Al 2.84 1.81 17.56; Al -0.14 3.24 17.56; N 3.71 0.04 18.10; N 0.94 1.69 18.21; Ti 1.02 3.25 19.80; Ti 2.32 0.74 19.80; Ti 3.77 3.24 19.83; Ti 5.16 0.83 19.83; N -0.44 4.04 21.02; N 3.75 1.60 21.02; N 2.37 4.09 21.03; N 0.95 1.61 21.04; Ti -1.86 4.87 22.25; Ti 2.37 2.43 22.25; Ti -0.47 2.43 22.26; Ti 0.95 4.88 22.26"}}, "notes_on_the_results": {"doubts": ["With the film polarised downwards, in PBEsol and LDA a band edge at a face is within 0.3 eV of the Fermi level or past it, which may pin those methods there."]}, "run_times": ["r²SCAN+rVV10 relaxation of the film's bulk crystal in VASP (12 atoms): 1,844 s on 32 vCPUs (AMD EPYC).", "r²SCAN+rVV10, PBEsol, LDA, RPBE, TASK band edges of the film's bulk crystal in VASP (12 atoms): 82 s on 32 vCPUs (Intel Xeon).", "HSE06 band edges of the film's bulk crystal in VASP (12 atoms): 927 s on 32 vCPUs (AMD EPYC).", "r²SCAN+rVV10 Berry phases and PBEsol optical permittivity of the film's bulk crystal in VASP (12 atoms): 672 s on 32 vCPUs (AMD EPYC).", "r²SCAN+rVV10 relaxation of an electrode's bulk crystal in VASP (8 atoms): 752 s on 16 vCPUs (AMD EPYC).", "r²SCAN+rVV10 relaxation and single points of a molecule in VASP (2 atoms): 178 s on 16 vCPUs (AMD EPYC).", "search for an interface's structure with the learned potential PET-MAD, 4 runs (51 to 52 atoms): 140 to 253 s each on 32 vCPUs (AMD EPYC, Intel Xeon).", "first relaxation of a capacitor with the learned potential PET-MAD, 14 runs (63 to 76 atoms): 13 to 28 s each on 8 vCPUs (AMD EPYC, Intel Xeon).", "r²SCAN+rVV10 relaxation of a capacitor in VASP, with steps from PET-MAD, 14 runs (63 to 76 atoms): 801 to 1,923 s each on 32 vCPUs (AMD EPYC, Intel Xeon).", "r²SCAN+rVV10 single point of a capacitor in VASP, with Bader charges by critic2, 3 runs (75 to 76 atoms): 383 to 509 s each on 32 vCPUs (AMD EPYC, Intel Xeon).", "PBEsol, LDA, RPBE single points of a capacitor in VASP, 3 runs (75 to 76 atoms): 311 to 489 s each on 32 vCPUs (AMD EPYC, Intel Xeon).", "PBEsol single point of a capacitor in VASP, 3 runs (75 to 76 atoms): 330 to 485 s each on 32 vCPUs (AMD EPYC).", "r²SCAN+rVV10 single point of a capacitor with spin in VASP, 3 runs (75 to 76 atoms): 819 to 1,182 s each on 32 vCPUs (AMD EPYC).", "TASK single point of a capacitor in VASP, 3 runs (75 to 76 atoms): 402 to 559 s each on 32 vCPUs (AMD EPYC, Intel Xeon).", "r²SCAN+rVV10 band edges and Berry phase of a crystal that repeats the film's middle in VASP, 3 runs (12 atoms): 83 to 197 s each on 32 vCPUs (AMD EPYC)."]}